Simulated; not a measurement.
{"formula": "Cs3Pr2ScSe6", "space_group": "C2/m", "property": "relaxed structure and formation energy", "method": {"name": "r²SCAN+rVV10", "program": "our DFT code"}, "notes": ["A learned potential took the relaxation's first steps, and DFT finished it. No distortion of lower symmetry was looked for, except any that an order of spins or orbitals brings, so the crystal may be unstable against one.", "The hull is built from a list of measured and predicted phases of these elements, in the same method. Most of those were relaxed by a learned potential and then loosely by DFT, which in a few left the potential's cell as it was.", "A label such as Cs1 counts that element's sites, in the structure's order.", "The formation energy is relative to bcc Cs, double hcp Pr, hcp Sc (ferromagnetic in r²SCAN+rVV10, unlike the real metal; the moments lower that metal by about 40 meV per Sc atom) and trigonal Se.", "Our list of phases has no other structure of this formula, so none was compared.", "Pr is calculated as trivalent, with its 4f electrons held in the core, so their moment and levels are left out. Its PAW file is pslibrary's, regenerated with an added f projector that was set by agreement with VASP.", "Holding 4f in the core leaves false steps in formation energy from one lanthanide to the next. The energy above the hull mostly cancels these steps. A frozen 4f shell overstates the lanthanides' contraction. In our r²SCAN tests against measured cells, insulators' volumes were typically 2% too large with Pr or Nd and 1 to 2% too small with Dy to Tm, against 0.5% too large with Y, La or Lu.", "The gap in r²SCAN+rVV10 is typically 20 to 30% too narrow, by our tests."], "structure": {"cell": {"a": 7.389, "b": 12.795, "c": 8.672, "beta": 106.53}, "sites": [["Cs", "2a", 0, 0, 0], ["Cs", "4g", 0, 0.3278, 0], ["Pr", "4h", 0, 0.1662, 0.5], ["Sc", "2d", 0, 0.5, 0.5], ["Se", "4i", 0.2514, 0, 0.69], ["Se", "8j", 0.2183, 0.3441, 0.6871]], "relaxed_in": "r²SCAN+rVV10", "before_relaxation": {"source": "a calculated one from the Alexandria database", "space_group": "C2/m", "cell": {"a": 7.48, "b": 12.957, "c": 8.744, "beta": 106.6}, "sites": [["Cs", "2a", 0, 0, 0], ["Cs", "4g", 0, 0.3294, 0], ["Pr", "4h", 0, 0.1663, 0.5], ["Sc", "2d", 0, 0.5, 0.5], ["Se", "4i", 0.25, 0, 0.6875], ["Se", "8j", 0.2182, 0.3438, 0.6856]]}}, "values": {"formation_energy_eV_per_atom": -1.952, "energy_above_hull_meV_per_atom": 21, "band_gap_eV": 1.94, "gap_is_direct": false, "least_direct_gap_eV": 2.29, "density_g_per_cm3": 5.07, "volume_Å3_per_atom": 32.75, "magnetic_order_without_4f_moments": "none", "dimensions_of_bonding": 3, "is_polar": false, "nearest_neighbours_Å": {"Sc–Se": 2.78, "Pr–Se": 2.98, "Cs–Se": 3.53}, "neighbours": {"Cs1": "6 Se (4 at 3.53 and 2 at 3.68 Å)", "Cs2": "6 Se (2 at 3.54, 2 at 3.56 and 2 at 3.65 Å)", "Pr": "6 Se (2 at 2.98 and 4 at 2.99 Å) [PrSe₆ octahedron, angles 81 to 95°]", "Sc": "6 Se (4 at 2.78 and 2 at 2.79 Å) [ScSe₆ octahedron]", "Se1": "1 Sc at 2.79 Å, 2 Pr at 2.99 Å and 3 Cs (2 at 3.56 and 1 at 3.68 Å)", "Se2": "1 Sc at 2.78 Å, 2 Pr at 2.98 and 2.99 Å and 3 Cs (1 at 3.53, 1 at 3.54 and 1 at 3.65 Å)"}, "lowest_mixture_of_other_formulas": [{"formula": "CsPrSe2", "space_group": "P6_3/mmc", "share_of_atoms": 0.667, "formation_energy_eV_per_atom": -2.025, "structure_is_by_analogy": true}, {"formula": "CsScSe2", "space_group": "P6_3/mmc", "share_of_atoms": 0.333, "formation_energy_eV_per_atom": -1.867, "structure_is_from": "Alexandria"}], "energy_above_that_mixture_meV_per_atom": 21}, "notes_on_the_results": {"notes": ["Through its 6 Se, Pr shares edges with 3 Pr and 3 Sc. Through its 6 Se, Sc shares edges with 6 Pr. That count leaves out Cs.", "No moments survive from a start with parallel spins.", "The band gap is indirect, from Γ to the zone-boundary point k = (0, 1, 0). The least direct gap lies at a point near k = (0.49, 0.35, −0.48). Here k is in the reciprocal axes of the conventional cell."], "on_the_method": {"known_error": "On compounds with a large volume per atom in our tests, it missed measured formation enthalpies by 0.06 eV per atom and volumes by 1.7% on average. Its competing phases and elements may have used any of our builds. Put on one zero, their energies agreed within 0.13 meV per atom in nine of ten, but about one magnetic run in fifty ended in another state."}}, "run_times": {"relaxation_and_ground_state": ["The learned potential PET-OMat, first guess at the structure, which DFT may not use (12 atoms): 7 s on 4 vCPUs (Intel Xeon).", "Our DFT code, r²SCAN+rVV10 single point (12 atoms, 3×3×3 k-mesh, spin-polarised): 15 s on 4 vCPUs (AMD EPYC).", "Our DFT code, r²SCAN+rVV10 single point (12 atoms, 100 k-points): 7 s on 16 vCPUs (AMD EPYC).", "Our DFT code, r²SCAN+rVV10 relaxation (12 atoms, 3×3×3 k-mesh, 6 steps): 6 s on 16 vCPUs (AMD EPYC).", "Our DFT code, r²SCAN+rVV10 single point with band energies, 3 runs (12 atoms, 3×3×3 k-mesh): from 7 s (bands at 36 k-points) to 9 s (bands at 77 k-points) on 16 vCPUs (AMD EPYC), summing to 23 s.", "Together these used 11 vCPU-minutes."]}}